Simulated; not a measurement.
{"formula": "La2IrZn2", "space_group": "C2/m", "property": "optical response and colour of a metal", "method": {"name": "r²SCAN", "program": "dft", "known_error": "In our tests on 21 metals, its reflectance near 633 nm missed the measured one by 4 percentage points in the median, but by 19 to 28 in copper, TiN and AuAl₂, and in an earlier test by 38 in VN."}, "notes": ["The spectrum is that of independent particles, without local fields or spin–orbit coupling. The free electrons' damping isn't calculated, but taken as 0.1 eV. The transitions between bands are smeared by 0.1 eV, and their lifetimes, which would smooth peaks and dips, are left out.", "A reflectance is a flat surface's at normal incidence, and the colour is that of its mirror reflection in daylight. They and ε are means over polarisations. The film is free-standing and has that mean ε, and the sunlight is AM1.5G. The sphere is far smaller than the wavelength, and a value for a range is a mean over photon energy. The dip is the lowest clear local minimum from 390 to 750 nm, and its place is only rough.", "r²SCAN misplaces the f levels of La, so the transitions from or to them are unreliable.", "The lowest plasmon is taken as the first energy at which ε₁ rises through zero with an ε₂ under 2, or under 5 if that zero is sharp. The strongest peak of energy loss can lie far higher. Over 8 eV ε₁ often grazes zero, so the plasmon can be many eV wide, and another zero could have counted. Its energy hasn't been tested against measurement."], "values": {"unscreened_plasma_energy_of_free_electrons_eV": 3.07, "least_unscreened_plasma_energy_over_polarisations_eV": 2.61, "polarisation_of_plasmon_and_onset": "in the direction in which the crystal conducts best", "lowest_plasmon_eV": 12.35, "interband_onset_eV": null, "reflectance_percent": {"450 nm": 47, "550 nm": 46, "633 nm": 59, "650 nm": 60}, "permittivity_at_633_nm": {"ε1": -6.3, "ε2": 15}, "dip_in_reflectance": {"wavelength_nm": 500, "reflectance_percent": 43}, "interband_ε2": {"0.5 eV": 71, "0.75 eV": 48, "1 eV": 38, "1.25 eV": 31, "1.5 eV": 26, "2 eV": 14, "3 eV": 13, "5 eV": 6.7}, "plasmonic_quality_−ε1/ε2_at_633_nm": 0.42, "colour_CIELAB": {"L*": 75, "a*": 9, "b*": 3, "C*": 9}, "sunlight_absorbed_by_an_opaque_piece_percent": 41, "daylight_through_a_10_nm_film_percent": 35, "width_of_hyperbolic_range_eV": 0.0, "absorption_of_a_small_sphere_in_water_um2_per_um3": {"400 to 700 nm": 19, "700 to 1350 nm": 5.3}, "mean_interband_ε2_from_800_to_2500_nm": 40}, "structure": {"cell": {"a": 11.48, "b": 4.003, "c": 12.065, "beta": 117.8}, "sites": [["La", "4i", 0.0771, 0, 0.3615], ["La", "4i", 0.2095, 0, 0.1211], ["Ir", "4i", 0.273, 0, 0.6957], ["Zn", "4i", 0.3818, 0, 0.4142], ["Zn", "4i", 0.4916, 0, 0.1132]], "relaxed_in": "r²SCAN", "starting_structure": "a calculated one from the Alexandria database"}, "ground_state": {"method": "r²SCAN", "program": "dft", "energy_above_hull_meV_per_atom": 12, "magnetic_order": "none"}, "notes_on_the_results": {"notes": ["The free electrons' plasma energy is 3.07 eV (3.4 along b, 3.2 at 29° from a and 2.6 at 56° from c). The plasmon is given for light polarised in the direction in which the crystal conducts best. With the transitions between bands, the lowest plasmon lies at 12.35 eV, where that polarisation's ε₁ rises through zero and ε₂, with the free electrons' part, is 0.74.", "For light polarised in the direction in which the crystal conducts best, the ε₂ of the transitions between bands is already over 1 at 0.3 eV, the lowest energy that is looked at, so no onset is given. A clear window, in which it stays under 1 just above the plasmon, is looked for only where the plasmon lies under 5 eV.", "At 633 nm, depending on the polarisation, the reflectance runs from 58 to 61%, a contrast of 3 points.", "The absorption of a small sphere of it in water has no strong, clear peak between 0.5 and 5 eV, but rises to 75 μm² per μm³ by 5 eV. The sphere's plasmon needs ε₁ near −3.5 and a small ε₂.", "From 2.22 eV to 3.47 eV, ε₁ is negative for one polarisation and positive for another. But to count as hyperbolic it has to be larger in size than ε₂ in both, and no such range is 0.05 eV wide. Within that stretch it comes nearest at 2.80 eV, where ε is −4.0 + 15i along b and 4.1 + 11i at 21° from c."]}, "run_times": {"this_property": ["r²SCAN single point with independent-particle optics (10 atoms, 288 k-points, 144-point k-mesh for the optics, 192 bands, k·p interpolation between the k-points): 56 s on 16 vCPUs (AMD EPYC)."]}}